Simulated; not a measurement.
{"formula": "Ni2RhIr", "space_group": "Cm", "property": "magnetic moments under pressure", "method": {"name": "r²SCAN, from cells of slightly less and more volume with the shape and atoms relaxed, at 0 K", "program": "dft", "known_error": "In our tests of r²SCAN on three strongly magnetic metals, the net moment's fall with pressure was within 12% of the measured one in two of them, but three times too small in YFe₂, and in 29 crystals whose d ln m/d ln V was 1 or more, another meta-GGA found no magnetic order in half, and typically differed by a factor of two in the rest."}, "notes": ["The values leave out spin–orbit coupling."], "caution": "The crystal's structure or ground state is in some doubt; see the notes after the results.", "values": {"log_moment_slope_with_log_volume": 12.9, "hydrostatic_bulk_modulus_GPa": 228}, "structure": {"cell": {"a": 8.652, "b": 2.644, "c": 4.41, "beta": 100.78}, "sites": [["Ni", "2a", 0, 0, 0], ["Ni", "2a", 0.2527, 0, 0.7629], ["Rh", "2a", 0.5003, 0, 0.5046], ["Ir", "2a", 0.7493, 0, 0.2548]], "relaxed_in": "r²SCAN", "starting_structure": "a calculated one from the Alexandria database"}, "ground_state": {"method": "r²SCAN", "program": "dft", "energy_above_hull_meV_per_atom": 42, "magnetic_order": "ferromagnetic", "kind_of_order_is_decided_in_this_method": false}, "notes_on_the_results": {"notes": ["With 2% less and more volume (steps of 0.02 in ln V), and the shape and atoms relaxed, in the same magnetic order, the pressure changes by +4.72 and −4.38 GPa, which is a bulk modulus of 228 GPa. Each 1% of volume changes a by 0.36%, b by 0.11% and c by 0.49%, and the angles too.", "The integral of the spin density's size, which is 0.47 μB per atom, changes by −28.70% when squeezed and by +22.74% when stretched, so d ln m/d ln V is 12.86. The net moment changes by −0.462 and +0.367 μB per formula unit.", "The remaining notes are on the crystal's structure and ground state.", "The magnetic order is undecided, since the lowest states are too close to rank with confidence. DFT often gives a metal weak moments that the real one lacks, so this one's may not be real."]}, "run_times": {"this_property": ["r²SCAN relaxation in a fixed cell, 11 runs (4 atoms, 4,320 k-points, spin-polarised): from 52 s (1 step) to 3.0 min (4 steps) on 16 vCPUs (Intel Xeon), summing to 20 min."]}}